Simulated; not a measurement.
{"formula": "Ag2BiScS4", "space_group": "P2/m", "property": "elastic stiffness", "method": {"name": "r²SCAN, from the stresses under strains of about 1% with the atoms relaxed, at 0 K", "program": "dft", "known_error": "In our tests of r²SCAN on semiconductors and insulators without moments, the bulk modulus was typically 6% from the measured one (167 crystals), and the shear modulus 4%, mostly too high (57)."}, "notes": ["The constants are the independent ones, in Voigt's notation, with x along a and y in the plane of a and b.", "The first three moduli are a polycrystal's, as Hill's means of Reuss's and Voigt's bounds, and they give the sound speeds and the Debye temperature. The hydrostatic bulk modulus is a single crystal's, in the limit of zero pressure. The minimum conductivity is Cahill's estimate of what vibrations alone would carry in the same solid fully disordered, at high temperature, and isn't the crystal's.", "An elastically stable crystal can still have unstable vibrations.", "The values leave out spin–orbit coupling.", "The remaining notes are on the crystal's structure and ground state.", "r²SCAN puts Cu's and Ag's filled d levels too high, so such a compound's gap is typically 0.6 to 1.1 eV too narrow, and can close.", "With spin–orbit coupling a gap in r²SCAN is usually too narrow, so it needn't be nearer the real one than the gap without."], "caution": "Some of these results are doubtful; see the notes after them.", "values": {"bulk_modulus_GPa": 70.0, "shear_modulus_GPa": 17.0, "young_modulus_GPa": 47.3, "poisson_ratio": 0.39, "elastically_stable": true, "elastic_constants_GPa": {"C11": 75.2, "C12": 52.1, "C13": 58.6, "C22": 130, "C23": 57.4, "C33": 118, "C44": 30.7, "C55": 16.8, "C66": 9.9, "C15": 7.6, "C25": 4.2, "C35": -11.9, "C46": -10.3}, "density_g_per_cm3": 5.93, "hydrostatic_bulk_modulus_GPa": 66.8, "bulk_modulus_bounds_GPa": [66.8, 73.2], "shear_modulus_bounds_GPa": [12.3, 21.8], "universal_anisotropy_index": 4.0, "bulk_over_shear_modulus": 4.11, "young_moduli_along_x_y_z_GPa": [32.0, 89.3, 49.5], "linear_compressibilities_along_x_y_z_per_TPa": [10.8, 3.0, 1.18], "longitudinal_sound_speed_km_per_s": 3.95, "transverse_sound_speed_km_per_s": 1.69, "mean_sound_speed_km_per_s": 1.92, "debye_temperature_K": 207, "minimum_lattice_thermal_conductivity_W_per_m_K": 0.54}, "structure": {"cell": {"a": 6.721, "b": 3.889, "c": 6.847, "beta": 110.7}, "sites": [["Ag", "1a", 0, 0, 0], ["Ag", "1f", 0, 0.5, 0.5], ["Bi", "1e", 0.5, 0.5, 0], ["Sc", "1g", 0.5, 0, 0.5], ["S", "2m", 0.2563, 0, 0.7275], ["S", "2n", 0.2668, 0.5, 0.2661]], "relaxed_in": "r²SCAN", "starting_structure": "a calculated one from the Alexandria database"}, "ground_state": {"method": "r²SCAN", "program": "dft", "energy_above_hull_meV_per_atom": 39, "magnetic_order": "none"}, "notes_on_the_results": {"notes": ["The crystal is so anisotropic that its polycrystal's shear modulus, and what follows from that, is only a rough guide."]}, "run_times": {"this_property": ["r²SCAN relaxation in a fixed cell for the elastic constants, 9 runs (8 atoms, 120 k-points): from 8 s (3 steps) to 12 s (4 steps) on 16 vCPUs (AMD EPYC), summing to 87 s."]}}